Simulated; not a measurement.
{"formula": "RbYbSb", "space_group": "P4/nmm", "property": "vacancy", "of": {"defect": "Yb vacancy", "charge": 0}, "method": {"name": "r²SCAN+rVV10 supercell, relaxed in a fixed cell", "program": "dft", "known_error": "In 25 pure metals the vacancy's energy was 0.3 eV from the measured one on average and up to 1.1 eV off, and five vacancies other than O's in compounds with a gap were 0.2 to 1.1 eV too low; no alloy or metallic compound was checked, and of magnetic compounds only two oxides, whose O vacancies were 0.3 and 0.9 eV too high."}, "notes": ["It is in a supercell of 72 atoms that repeats every 10.5 Å.", "Without a U, a semilocal functional misjudges the 4f shell of Yb. So a vacancy that changes the number of 4f electrons may be 1 eV or more off, and in an oxide one that adds to them is probably too cheap.", "In the compound the chemical potential of Yb is at most its element's, and wherever it is lower, the vacancy costs less by as much.", "This functional tends to spread holes that may really be localised, with a distortion and a deep level, and no starting structure was made to localise a single one.", "Only the neutral defect was calculated, though in a crystal with a gap a charged one may cost less.", "The values leave out spin–orbit coupling.", "The remaining notes are on the crystal's structure and ground state.", "r²SCAN binds trivalent Yb too weakly, by about 0.6 eV for each Yb atom beyond its usual error, and divalent YbCl₂ by 0.4, in our tests against measurement.", "r²SCAN puts ytterbium's filled 4f states too high, so the real gap may be much wider than r²SCAN's.", "With spin–orbit coupling a gap in r²SCAN+rVV10 is usually too narrow, so it needn't be nearer the real one than the gap without."], "caution": "Some of these results are doubtful; see the notes after them.", "structure": {"origin_choice": 2, "cell": {"a": 5.262, "c": 8.531}, "sites": [["Rb", "2c", 0.25, 0.25, 0.3655], ["Yb", "2a", 0.75, 0.25, 0], ["Sb", "2c", 0.25, 0.25, 0.8019]], "relaxed_in": "r²SCAN+rVV10", "starting_structure": "a calculated one from the Open Quantum Materials Database"}, "values": {"formation_energy_with_its_atom_put_in_its_element_eV": 1.35, "the_same_with_no_atom_moved_eV": 1.9, "may_be_in_an_excited_spin_state": true, "element_as": "fcc Yb (space group Fm-3m)", "change_of_net_moment_muB": null}, "ground_state": {"method": "r²SCAN+rVV10", "program": "dft", "energy_above_hull_meV_per_atom": 0, "magnetic_order": "none"}, "notes_on_the_results": {"notes": ["Those differ slightly, which adds to the error of any difference between the runs, and can by itself fail a check.", "Relaxing moves the nearest atoms: 4 Sb by 0.13 Å outwards; 4 Yb by 0.16 Å inwards.", "The crystal's gap in r²SCAN+rVV10 is 0.20 eV, and the vacancy leaves 1.9 holes in the valence band or near it.", "A learned potential (PET-OMat) gave DFT its first guess, and found no other low minimum by pushing the atoms around this vacancy. Two further starting structures for DFT had a new bond between two of the vacancy's anions. Those gave no clearly lower form. The calculation didn't finish for a second starting structure for Yb and a start with other spins, which might be lower.", "Parallel spins gave 2.0 μB. Opposed ones may lie lower, as they did by 0.4 eV in one of our tests, so the moment isn't settled, and the energy may be too high.", "The remaining notes are on the crystal's structure and ground state.", "Spin–orbit coupling takes the ground state's density of states at the Fermi level from 0.00 to 12.29 per eV per atom."]}, "run_times": {"this_property": ["The learned potential PET-OMat, relaxations of a supercell with a vacancy (71 atoms, 1 defect position): 40 s on 16 vCPUs (AMD EPYC).", "r²SCAN+rVV10 relaxation in a fixed cell, 6 runs (9 k-points): from 51 s (71 atoms, 5 steps) to 7.9 min (71 atoms, spin-polarised, 5 steps) on 16 vCPUs, summing to 24 min.", "r²SCAN+rVV10 single point, with its SCF unconverged, 9 runs (71 atoms, 9 k-points, spin-polarised): 29 min to 2.3 h each on 16 vCPUs, summing to 11 h.", "r²SCAN+rVV10 single point, with its SCF unconverged, 2 runs (71 atoms, 9 k-points, spin-polarised): 2.8 to 3.3 h each on 32 vCPUs (Intel Xeon).", "r²SCAN+rVV10 single point, 5 runs (71 atoms, 9 k-points, spin-polarised): 78 min to 3.2 h each on 32 vCPUs, summing to 11 h.", "r²SCAN+rVV10 relaxation in a fixed cell, with its SCF unconverged, 3 runs (71 atoms, 9 k-points, spin-polarised): 28 min to 1.8 h each on 16 vCPUs, summing to 3.0 h.", "r²SCAN+rVV10 relaxation in a fixed cell, 2 runs (71 atoms, 9 k-points, spin-polarised, 3 steps): 83 min to 4.7 h each on 32 vCPUs.", "r²SCAN+rVV10 single point, 2 runs (6 atoms): 15 s (108 k-points) and 18 s (192 k-points) on 4 vCPUs (Intel Xeon).", "r²SCAN+rVV10 single point, 5 runs: from 1.7 min (71 atoms, 9 k-points, spin-polarised) to 5.6 min (71 atoms, 16 k-points, spin-polarised) on 16 vCPUs, summing to 15 min.", "r²SCAN+rVV10 relaxation in a fixed cell, unfinished (71 atoms, 9 k-points, spin-polarised): 5.0 h on 32 vCPUs (Intel Xeon).", "Together these used 1131 vCPU-hours.", "Its runs, timed or not, include those on the perfect crystal, but not any shared ones behind its element's energy."]}}